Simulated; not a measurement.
{"formula": "YSc2Mg9", "space_group": "R-3m", "property": "orbital make-up of the electronic states", "method": {"name": "r²SCAN, with Löwdin's projections of the states", "program": "our DFT code", "known_error": "In our tests on 61 crystals, our DFT code and VASP agreed within 0.05 eV on a centre and 1 point on a share nine times in ten, but another choice of orbitals often changes a share by 10 to 60% of itself, and typically moves a centre by 0.1 eV, or by 0.3 for an early metal's d and 0.7 for a metal's p."}, "notes": ["Our DFT code projects the states on free atoms' orbitals, made orthogonal by Löwdin's method, and our own script averages over energy, so counts and shares are approximate.", "A shell's centre is the mean energy of the middle 80% of its filled states, over all its element's atoms, and its marks are the means around their 10% and 90% points. Its count includes its share of the bonds, so a formally empty shell has one too.", "Energies are from the Fermi level, and states are counted down to −17 eV. A shell may have gaps between its marks, so its centre is a mean and needn't be a level. Weight in a distant band can pull a mark far out, and the centre too.", "Densities of states are of both spins, and are converged to about 5%, except beside narrow peaks and in dips. Those at the Fermi level are averaged over about 0.1 eV, so beside a steep edge they take in its tail.", "The rest of the states lies in shells that aren't named, such as most elements' outer s, or in no orbital, as between the atoms. Most metals' empty p shells aren't projected on, so their neighbours' counts and shares take in part of that weight.", "The d shells of Y and Sc are wide enough to take in part of the neighbours' states, so their weight in the filled states and at the Fermi level can be too high."], "caution": "The crystal's structure or ground state is in some doubt; see the notes after the results.", "values": {"filled_shells": {"Y 4d": {"electrons_per_atom": 2.5, "centre_eV": -1.18, "lower_mark_eV": -3.4, "upper_mark_eV": -0.2}, "Sc 3d": {"electrons_per_atom": 2.0, "centre_eV": -0.8, "lower_mark_eV": -2.6, "upper_mark_eV": -0.1}}, "states_at_the_fermi_level_per_eV_per_atom": 0.77, "mean_states_per_eV_per_atom_in_ranges_from_the_fermi_level": {"−1.5 to 0 eV": 0.63, "−0.3 to 0 eV": 0.77, "0 to 0.3 eV": 0.73, "0 to 1.5 eV": 0.67}, "shares_at_the_fermi_level_percent": {"Sc 3d": 46, "Y 4d": 16, "the rest": 38}, "states_at_the_fermi_level_per_eV_per_atom_of_its_element": {"Y 4d": 1.49, "Sc 3d": 2.12}}, "structure": {"cell": {"a": 5.908, "c": 28.684}, "sites": [["Y", "3a", 0, 0, 0], ["Sc", "6c", 0, 0, 0.1453], ["Mg", "3b", 0, 0, 0.5], ["Mg", "6c", 0, 0, 0.3342], ["Mg", "18h", 0.1636, 0.8364, 0.2472]], "relaxed_in": "r²SCAN", "starting_structure": "a calculated one from the Alexandria database"}, "ground_state": {"method": "r²SCAN", "program": "our DFT code", "energy_above_hull_meV_per_atom": 56, "magnetic_order": "ferromagnetic", "kind_of_order_is_decided_in_this_method": false}, "notes_on_the_results": {"notes": ["Within 1.5 eV of the Fermi level the density of states, per eV and atom and averaged over about 0.1 eV, is highest (0.97) at the upper end of that range. Within 1.5 eV of the Fermi level it is lowest (0.44) at the lower end of that range.", "The remaining notes are on the crystal's structure and ground state.", "The magnetic order is undecided, since the lowest states are too close to rank with confidence. DFT often gives a metal weak moments that the real one lacks, so this one's may not be real."]}, "run_times": {"this_property": ["Our DFT code, r²SCAN single point with density of states, 2 runs (12 atoms, 13×13×13 k-mesh for the density of states, spin-polarised): 59 s (7×7×7 k-mesh) and 2.4 min (11×11×11 k-mesh) on 16 vCPUs (AMD EPYC)."]}}